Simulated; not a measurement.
{"material": "amorphous SiO₂/largely crystalline HfO₂ with an oxide layer of 50% Nb and 50% W", "family": "dipole layers between amorphous silica and largely crystalline hafnia", "design": {"dopant": "W", "codopant": "Nb", "share": 50}, "added_cations_1e14_per_cm2": {"Nb": 3.63, "W": 3.63}, "method": "Learned potentials made this structure. NEP89 quenched the two films, and PET-MAD relaxed them, and then, with every mass set to 25 u, melted the middle of the stack at 5000 K, held it at 3200 K for 4.5 ps, cooled it to 1400 K in 9 ps and then to 100 K, and relaxed it. r²SCAN at 500 eV (PAW, Γ point, dipole correction) then relaxed it for up to 12 steps, towards 0.12 eV/Å. Atoms tagged 0 stayed where the potentials put them, and those tagged 2 moved as one body. The undoped stacks' and crystalline oxides' values were calculated beforehand in the DFT code, with the same PAW files. A threshold shift is the vacuum step of a blank, which is the same stack with a layer of HfO₂, less this stack's.", "check_against_measurements": "This method missed its check: for six elements, differences between mean shifts were 0.32 V off, where 0.25 was allowed and predicting no change gives 0.44. That supports a large change's direction, and not its size. The other quantities are unchecked. No measured shift was compared for Nb. No measured shift was compared for W.", "limits": "There is no silicon channel, gate metal or fixed charge, and the layer was put at the interface by hand. The potentials have no explicit long-range electrostatics. PET-MAD's energies favour large dipoles more than r²SCAN's do, so it probably exaggerates differences between layers. The slab's free faces can set its gap. The melt's height is fixed by an assumed volume for each oxide, which the added thickness mostly repeats.", "note": "This is one small glass. Its step scatters from glass to glass by 0.6 to 1.2 V, depending on the layer, so only the mean of many is a prediction. A state's shares are as the DFT code divides it among the atoms, and another division would give other shares.", "zero_of_the_shifts": "The blank only adds HfO₂ to HfO₂, which should shift nothing, yet its vacuum step lies 0.26 ± 0.05 V from that of the stack with no layer, for an unknown cause. So the zero of these shifts is unsure by about that much, and those from the blank were mostly more negative than the measured ones. This layer's mean shift is negative from the blank and positive from the stack with no layer, so the calculation doesn't show which way it moves a threshold.", "threshold_shift_of_all_cells_V": {"mean": -0.251, "standard_error": 0.067, "cells": 125, "mean_from_the_stack_with_no_layer": 0.015}, "r2SCAN": {"vacuum_step_hafnia_less_silica_eV": -1.261, "slab_gap_eV": 2.98, "highest_filled_state_shares": {"O": 0.93, "Si": 0.0, "Hf": 0.05, "W": 0.0, "Nb": 0.02}, "lowest_empty_state_shares": {"O": 0.34, "Si": 0.01, "Hf": 0.03, "W": 0.37, "Nb": 0.25}, "threshold_shift_V": -0.416, "largest_force_left_eV_per_angstrom": 0.105, "dopants": {"Nb": {"effective_coordination_number": 4.79, "oxygen_bond_angstrom": 1.921, "share_of_its_oxygens_on_Si": 0.21, "share_of_its_oxygens_on_Hf": 0.47}, "W": {"effective_coordination_number": 4.73, "oxygen_bond_angstrom": 1.845, "share_of_its_oxygens_on_Si": 0.16, "share_of_its_oxygens_on_Hf": 0.58}}, "Si_O_Si_bridges": 44, "oxygens_on_one_Si": 8, "O_O_bonds": 0}, "structure_from_the_learned_potentials": {"cell_angstrom": [10.5, 10.5, 30.0], "elements": "O O O O Si O O Si Si Si O O Si O O O O Si Si O O O O O Si Si O Si O O O O O Si Si Si O Si Si Si Si O O O O O O Si O O O O O O O O O O Si Si Si O O Si O O Si O O O Si O O O Hf O O Hf O O O Hf O O Hf O Hf Hf O O O O Hf Hf Hf O O O Hf Hf O O O O O O O Hf Hf Hf Hf O O Hf Hf O O O O Hf O O Hf Hf O Hf O Hf O O O Hf O O O O O O Hf O O O O O O O O O O O W O O Nb O O O O O O W O W O Nb Nb O O O W O O Nb O", "tags": "010010111110011101101110100110101000000001110010011010100001000001101110212112121222212221121112211222222211111112221111121121121212121222221211111111111111111111111111111111", "positions_angstrom": [[6.782, 2.084, 7.314], [9.591, 7.675, 10.585], [2.41, 1.189, 8.112], [6.141, 0.869, 5.075], [9.867, 7.308, 12.151], [6.708, 7.78, 6.343], [4.705, 6.348, 11.662], [10.416, 2.155, 10.651], [9.943, 4.793, 9.457], [5.327, 7.223, 10.406], [2.425, 4.863, 12.241], [4.824, 8.987, 5.196], [7.979, 6.825, 6.761], [5.374, 10.428, 12.247], [1.628, 6.914, 14.579], [0.72, 5.207, 10.356], [10.348, 5.186, 7.997], [2.329, 0.504, 9.569], [8.361, 7.103, 9.662], [9.706, 1.882, 7.717], [9.713, 3.249, 9.714], [1.764, 9.679, 17.878], [6.94, 7.433, 10.334], [5.014, 4.557, 7.512], [5.035, 10.341, 10.655], [10.426, 5.354, 6.381], [1.465, 5.712, 5.929], [0.861, 4.681, 11.88], [2.026, 9.441, 9.214], [2.702, 5.34, 8.207], [8.538, 5.497, 9.816], [10.083, 3.88, 5.825], [0.267, 3.134, 11.979], [9.359, 0.531, 8.551], [7.016, 2.098, 5.702], [4.957, 0.007, 5.803], [5.346, 5.989, 5.253], [6.513, 0.741, 8.172], [1.21, 9.049, 7.835], [5.143, 7.518, 5.863], [9.977, 2.309, 6.171], [4.864, 6.353, 9.148], [1.339, 1.46, 10.402], [10.422, 5.809, 12.648], [9.336, 6.486, 5.886], [7.905, 10.429, 8.19], [3.636, 0.586, 10.464], [2.366, 6.455, 7.08], [0.948, 1.643, 5.836], [4.826, 8.763, 10.34], [6.061, 0.719, 9.737], [7.331, 5.355, 6.95], [6.195, 3.848, 15.25], [8.602, 1.874, 5.362], [4.072, 4.148, 10.271], [1.222, 7.476, 7.625], [6.362, 3.542, 5.302], [3.753, 7.246, 6.726], [2.174, 0.802, 6.516], [1.613, 8.348, 13.841], [5.979, 4.816, 6.231], [10.334, 9.829, 8.11], [5.356, 10.391, 7.401], [4.13, 4.898, 8.828], [1.809, 9.721, 6.488], [8.391, 7.42, 12.829], [3.999, 4.861, 11.794], [3.577, 0.885, 5.695], [9.44, 0.89, 10.17], [4.744, 4.04, 12.974], [4.737, 4.174, 14.62], [8.545, 7.534, 8.081], [7.613, 5.648, 23.099], [1.996, 4.227, 20.389], [2.361, 6.767, 23.395], [3.341, 6.509, 17.515], [9.694, 3.599, 19.071], [9.363, 1.516, 23.396], [5.837, 2.19, 21.193], [7.611, 8.174, 22.907], [4.302, 5.678, 15.017], [4.111, 4.184, 24.495], [4.103, 2.927, 22.912], [5.861, 8.14, 24.858], [2.361, 1.519, 23.397], [6.611, 8.529, 16.732], [5.863, 6.766, 23.39], [4.11, 9.433, 24.493], [2.364, 5.333, 24.925], [4.359, 4.972, 19.844], [9.493, 9.347, 20.356], [0.608, 8.174, 22.909], [7.789, 8.452, 20.828], [2.383, 0.571, 19.394], [3.798, 3.274, 20.821], [5.864, 5.332, 24.919], [0.609, 2.925, 22.914], [5.94, 0.581, 17.582], [5.746, 0.83, 19.564], [5.862, 1.516, 23.395], [9.362, 2.889, 24.867], [2.359, 8.141, 24.865], [5.861, 0.08, 24.922], [2.362, 0.082, 24.923], [4.111, 0.402, 23.103], [7.611, 2.924, 22.911], [4.984, 7.64, 18.989], [9.136, 5.597, 19.66], [7.849, 2.968, 20.845], [0.419, 2.939, 20.749], [4.197, 8.438, 20.683], [4.145, 10.031, 19.432], [9.315, 6.986, 21.343], [0.611, 9.429, 24.494], [7.612, 9.429, 24.492], [9.362, 0.079, 24.923], [9.074, 4.72, 15.12], [2.63, 7.062, 20.757], [9.451, 4.346, 21.291], [9.402, 1.87, 17.984], [5.806, 7.074, 21.285], [7.612, 0.399, 23.105], [4.922, 6.947, 16.36], [2.264, 5.786, 18.941], [9.361, 8.137, 24.861], [0.56, 8.223, 20.763], [0.443, 6.652, 19.444], [7.613, 4.182, 24.492], [2.31, 3.925, 17.742], [9.361, 5.332, 24.921], [6.245, 9.744, 20.729], [0.612, 4.181, 24.498], [2.3, 1.804, 21.246], [5.86, 2.892, 24.863], [2.056, 9.576, 20.72], [0.612, 0.398, 23.104], [0.614, 5.646, 23.105], [2.36, 2.891, 24.869], [9.364, 6.765, 23.392], [4.103, 8.176, 22.909], [9.376, 1.715, 21.363], [4.111, 5.65, 23.104], [6.919, 6.325, 15.416], [2.73, 1.263, 17.043], [8.572, 0.217, 17.102], [8.026, 2.956, 16.886], [1.209, 9.384, 15.108], [0.393, 2.184, 16.547], [3.301, 0.406, 14.752], [5.954, 5.51, 17.529], [2.515, 10.016, 16.246], [7.179, 4.691, 20.031], [0.45, 8.38, 12.711], [5.893, 6.038, 19.35], [3.638, 3.13, 15.29], [7.667, 1.657, 19.306], [3.062, 8.771, 13.283], [5.894, 0.357, 15.0], [7.668, 7.119, 19.356], [0.777, 5.878, 17.134], [7.687, 4.616, 16.254], [1.266, 4.151, 15.105], [2.047, 2.984, 16.309], [9.47, 7.307, 15.335], [4.673, 9.786, 13.873], [0.293, 5.856, 15.455], [5.666, 8.256, 14.274], [8.063, 9.612, 14.796], [0.558, 1.474, 19.219], [6.98, 10.231, 16.368], [8.539, 5.442, 17.607], [4.004, 2.022, 19.331], [7.818, 7.799, 14.58], [3.859, 8.849, 16.209]]}, "structure_after_r2SCAN": {"cell_angstrom": [10.5, 10.5, 30.0], "elements": "O O O O Si O O Si Si Si O O Si O O O O Si Si O O O O O Si Si O Si O O O O O Si Si Si O Si Si Si Si O O O O O O Si O O O O O O O O O O Si Si Si O O Si O O Si O O O Si O O O Hf O O Hf O O O Hf O O Hf O Hf Hf O O O O Hf Hf Hf O O O Hf Hf O O O O O O O Hf Hf Hf Hf O O Hf Hf O O O O Hf O O Hf Hf O Hf O Hf O O O Hf O O O O O O Hf O O O O O O O O O O O W O O Nb O O O O O O W O W O Nb Nb O O O W O O Nb O", "tags": "010010111110011101101110100110101000000001110010011010100001000001101110212112121222212221121112211222222211111112221111121121121212121222221211111111111111111111111111111111", "positions_angstrom": [[6.782, 2.084, 7.314], [9.657, 7.706, 10.544], [2.41, 1.189, 8.112], [6.141, 0.869, 5.075], [9.991, 7.385, 12.111], [6.708, 7.78, 6.343], [4.712, 6.38, 11.639], [10.431, 2.164, 10.648], [9.971, 4.798, 9.464], [5.35, 7.239, 10.386], [2.475, 4.847, 12.228], [4.824, 8.987, 5.196], [7.979, 6.825, 6.761], [5.458, 10.494, 12.215], [1.785, 7.023, 14.505], [0.771, 5.196, 10.332], [10.348, 5.186, 7.997], [2.339, 0.498, 9.568], [8.396, 7.115, 9.668], [9.706, 1.882, 7.717], [9.73, 3.255, 9.706], [1.946, 9.813, 17.827], [6.968, 7.426, 10.336], [5.014, 4.557, 7.512], [5.06, 10.365, 10.646], [10.426, 5.354, 6.381], [1.465, 5.712, 5.929], [0.91, 4.697, 11.862], [2.035, 9.438, 9.209], [2.702, 5.34, 8.207], [8.581, 5.513, 9.844], [10.083, 3.88, 5.825], [0.287, 3.16, 11.966], [9.359, 0.531, 8.551], [7.016, 2.098, 5.702], [4.957, 0.007, 5.803], [5.346, 5.989, 5.253], [6.513, 0.741, 8.172], [1.21, 9.049, 7.835], [5.143, 7.518, 5.863], [9.977, 2.309, 6.171], [4.866, 6.366, 9.133], [1.347, 1.453, 10.404], [10.523, 5.881, 12.612], [9.336, 6.486, 5.886], [7.905, 10.429, 8.19], [3.644, 0.581, 10.467], [2.366, 6.455, 7.08], [0.948, 1.643, 5.836], [4.876, 8.789, 10.317], [6.061, 0.764, 9.726], [7.331, 5.355, 6.95], [6.377, 3.993, 15.169], [8.602, 1.874, 5.362], [4.106, 4.152, 10.267], [1.222, 7.476, 7.625], [6.362, 3.542, 5.302], [3.753, 7.246, 6.726], [2.174, 0.802, 6.516], [1.76, 8.464, 13.78], [5.979, 4.816, 6.231], [10.334, 9.829, 8.11], [5.356, 10.391, 7.401], [4.13, 4.898, 8.828], [1.809, 9.721, 6.488], [8.538, 7.552, 12.815], [4.044, 4.882, 11.78], [3.577, 0.885, 5.695], [9.447, 0.903, 10.168], [4.844, 4.085, 12.94], [4.896, 4.287, 14.576], [8.545, 7.534, 8.081], [7.802, 5.92, 23.029], [2.184, 4.465, 20.297], [2.55, 7.039, 23.325], [3.558, 6.683, 17.452], [9.837, 3.796, 19.016], [9.552, 1.787, 23.327], [6.019, 2.43, 21.129], [7.8, 8.446, 22.837], [4.47, 5.8, 14.948], [4.3, 4.455, 24.425], [4.292, 3.198, 22.842], [6.051, 8.411, 24.788], [2.55, 1.79, 23.327], [6.844, 8.676, 16.68], [6.052, 7.037, 23.32], [4.3, 9.704, 24.423], [2.553, 5.605, 24.855], [4.556, 5.202, 19.809], [9.662, 9.577, 20.251], [0.798, 8.445, 22.839], [7.97, 8.677, 20.749], [2.57, 0.806, 19.317], [3.994, 3.498, 20.743], [6.054, 5.603, 24.849], [0.799, 3.196, 22.844], [6.126, 0.712, 17.534], [5.93, 1.062, 19.503], [6.052, 1.788, 23.325], [9.552, 3.16, 24.797], [2.548, 8.412, 24.795], [6.051, 0.352, 24.852], [2.552, 0.354, 24.853], [4.3, 0.673, 23.033], [7.8, 3.196, 22.841], [5.175, 7.88, 18.931], [9.319, 5.832, 19.571], [8.038, 3.216, 20.771], [0.612, 3.181, 20.678], [4.378, 8.671, 20.614], [4.324, 10.269, 19.392], [9.497, 7.238, 21.27], [0.801, 9.701, 24.424], [7.802, 9.7, 24.422], [9.552, 0.35, 24.854], [9.248, 4.848, 15.059], [2.808, 7.309, 20.676], [9.653, 4.602, 21.209], [9.572, 2.055, 17.946], [6.006, 7.316, 21.216], [7.802, 0.671, 23.035], [5.112, 7.091, 16.253], [2.423, 5.999, 18.858], [9.55, 8.409, 24.791], [0.731, 8.467, 20.68], [0.616, 6.894, 19.36], [7.803, 4.454, 24.422], [2.473, 4.089, 17.688], [9.55, 5.603, 24.851], [6.436, 9.984, 20.665], [0.802, 4.452, 24.428], [2.493, 2.051, 21.173], [6.05, 3.163, 24.793], [2.216, 9.823, 20.646], [0.802, 0.669, 23.034], [0.803, 5.918, 23.035], [2.55, 3.162, 24.799], [9.553, 7.037, 23.322], [4.292, 8.448, 22.839], [9.565, 1.97, 21.294], [4.3, 5.922, 23.034], [7.096, 6.462, 15.353], [2.895, 1.4, 17.028], [8.758, 0.386, 17.049], [8.184, 3.109, 16.835], [1.368, 9.496, 15.051], [0.556, 2.335, 16.492], [3.432, 0.573, 14.71], [6.128, 5.689, 17.472], [2.666, 10.158, 16.191], [7.369, 4.941, 19.974], [0.598, 8.457, 12.638], [6.072, 6.273, 19.282], [3.823, 3.258, 15.286], [7.842, 1.877, 19.25], [3.211, 8.902, 13.236], [6.051, 0.492, 14.954], [7.851, 7.345, 19.27], [0.968, 6.039, 17.089], [7.855, 4.765, 16.192], [1.448, 4.304, 15.072], [2.215, 3.124, 16.269], [9.652, 7.461, 15.308], [4.806, 9.905, 13.877], [0.458, 5.993, 15.415], [5.833, 8.384, 14.256], [8.236, 9.783, 14.732], [0.748, 1.702, 19.157], [7.172, 10.388, 16.313], [8.713, 5.61, 17.531], [4.201, 2.259, 19.249], [7.998, 7.96, 14.566], [4.033, 9.01, 16.096]]}, "run_times": ["melt and quench of 2 cells with the learned potential PET-MAD, 64 runs (174 atoms): 2,181 to 5,642 s each on 4 vCPUs (AMD EPYC, Intel Xeon).", "r²SCAN relaxation, 128 runs (174 atoms): 111 to 949 s each on 16 vCPUs (AMD EPYC, Intel Xeon).", "HSE06 single point, 4 runs (174 atoms): 442 to 530 s each on 16 vCPUs (AMD EPYC)."]}